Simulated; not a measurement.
{"formula": "SrWO4", "space_group": "I4_1/a", "property": "each d shell's own U and V, and the gap and moments with them", "method": {"name": "linear response for U and V, starting from the crystal as relaxed in r²SCAN", "program": "dft", "settings": {"element": "W"}, "run_in": "PBEsol+U+V", "as_run": ["The DFT code calculated U and V by linear response in PBEsol, without spin and with no atom moved, and repeated that until they were self-consistent."], "by_quantity": ["band gap: PBEsol with its own U and V"], "in_general": "U, the repulsion within a d shell, and V, that with the ligands' p shells, come from their occupations' response to shifted levels, self-consistently in PBEsol, on the ground state's structure and magnetic order. A U belongs to its functional and orbitals, here the 2+ ions'. Gaps missed measured ones by 0.7 eV on average. A 3d oxide's valence top can be falsely O p, as in LiCoO₂. The DFT code calculates the states, their responses and each U and V. Our own scripts take means, gaps and orbitals' shares from its outputs, and the middle of any V that it gives only as a range.", "caveats": ["U and V are calculated, but the orbitals on which they act were chosen here partly for giving gaps nearer to some measured ones, perhaps including this crystal's."]}, "notes": ["The DFT code calculated U and V by linear response in PBEsol, without spin and with no atom moved, and repeated that until they were self-consistent."], "structure": {"origin_choice": 2, "cell": {"a": 5.431, "c": 11.93}, "sites": [["Sr", "4a", 0, 0.25, 0.125], ["W", "4b", 0, 0.25, 0.625], ["O", "16f", 0.1411, 0.015, 0.7076]], "relaxed_in": "r²SCAN", "starting_structure": "a calculated one from the Materials Project"}, "values": {"mean_U_by_linear_response_in_eV": 2.74, "mean_V_to_the_ligands_by_linear_response_in_eV": 1.04, "band_gap_by_PBEsol+U+V_in_eV": 5.08, "largest_moment_of_an_atom_by_PBEsol+U+V_in_μB": 0, "d_share_of_the_valence-band_top_by_PBEsol+U+V_in_%": 0}, "notes_on_the_results": {"notes": ["U: W 2.74 eV. V: W–O 1.04 eV at 1.79 Å.", "Raising the d levels of one W atom drives electrons out of its shell at 0.409 per eV with the potential held, and at 0.171 once the other electrons have responded. U is roughly the difference of those two rates' reciprocals.", "Occupations of the natural d orbitals, out of 1: W, 3.71 electrons, 0.37 × 5 of each spin.", "Band gap: U and V give 5.08 eV, the same U alone gives 4.60 eV, and plain PBEsol gives 4.49 eV.", "Within 0.3 eV of the k-mesh's band edges, the valence band is 98% O p, and the conduction band 59% W d and 27% O p. Here d is counted on the 2+ ions' orbitals."]}, "run_times": {"this_calculation": ["PBEsol+U+V self-consistent Hubbard parameters by DFPT with ground states and bands (12 atoms, 16 k-points, 16-point q-mesh): 3.4 min on 16 vCPUs (Intel Xeon)."]}}